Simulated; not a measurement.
{"formula": "BaMoO3(SeO3)", "space_group": "P2_1/c", "property": "point defect", "of": {"defect": "Ta on Mo's site"}, "method": {"name": "r²SCAN supercell at one k-point, searched from several starting structures in PBEsol, corrected for its size, and set against HSE06's band edges", "program": "VASP 6.6.1, with our DFT code for the band edges and the permittivity, and pydefect 0.10.1 for the correction", "known_error": "Twenty-four acceptors' levels were 0.26 eV from measured ones on average, and mostly too deep; formation energies were 0.5 eV off for Schottky and Frenkel pairs, nearly all in halides, and a like calculation of neutral oxygen vacancies was 0.8 eV off."}, "notes": ["Charges from +3 to −1 were calculated, in a supercell of 72 atoms whose images lie 10.0 Å apart. There, at one mean-value k-point, away from Γ, VASP relaxed 15 defect structures with PBEsol, and then, with r²SCAN, the best at each charge that the defect held. A relaxation stops, often at its first step in the second functional, once it is predicted to gain under 4 meV more in the first or 8 meV in the second, and that gain is counted. One that runs out of steps may have up to 50 meV left. The size correction (after Kumagai and Oba) uses a static permittivity of 10.4 to 14.5 by axis.", "This Ta has no valence electron left to give once the defect's charge is −1, so at +1 the further holes are on the host's atoms. Only the nearest neighbours are listed, so longer bonds may be left out.", "Spin–orbit coupling is left out, though it is strong in the 5d shell of Ta, so any level or spin that involves that shell is less sure.", "The remaining notes are on the crystal's structure and ground state.", "In a wide-gap oxide of Ti, V, Nb, Ta, Mo or W, the gap in r²SCAN is typically 0 to 15% below the measured edge of absorption, by our tests."], "caution": "Some of these results are doubtful; see the notes after them.", "values": {"stable_charges": null, "transition_levels": null, "formation_energy_with_fermi_level_at_valence_band_top_eV": null, "formation_energy_with_fermi_level_in_mid_gap_eV": null}, "structure": {"cell": {"a": 6.274, "b": 10.217, "c": 8.399, "beta": 95.21}, "sites": [["Ba", "4e", 0.2335, 0.1906, 0.0124], ["Mo", "4e", 0.2731, 0.5793, 0.2319], ["Se", "4e", 0.2084, 0.6025, 0.8243], ["O", "4e", 0.0611, 0.0173, 0.2254], ["O", "4e", 0.0834, 0.7388, 0.7409], ["O", "4e", 0.1058, 0.6137, 0.0043], ["O", "4e", 0.3114, 0.088, 0.6982], ["O", "4e", 0.3163, 0.5894, 0.4414], ["O", "4e", 0.4927, 0.153, 0.3258]], "relaxed_in": "r²SCAN", "starting_structure": "a calculated one from the Materials Project"}, "ground_state": {"method": "r²SCAN", "program": "our DFT code", "energy_above_hull_meV_per_atom": 0, "magnetic_order": "none"}, "notes_on_the_results": {"notes": ["The band edges are HSE06's, by our DFT code, 4.4 eV apart. Aligned by the mean electrostatic potential, HSE06's valence-band top lies 0.63 eV below r²SCAN's, and its conduction-band bottom 0.38 eV above r²SCAN's, whose gap is 3.41 eV with the supercell's settings. Unless it is said below, a deep level stays put while those edges move, so its depth changes by that edge's shift.", "The defect's levels aren't settled, since at a charge of +3 the whole cell rearranged. Started from the same rearrangement, the perfect supercell gains nothing that matters in PBEsol, so the rearrangement is the defect's own, and reaches too far for this cell.", "The study goes on without counting those runs of the defect, so none of the numbers below is settled. That leaves no calculated state at a charge of +3, though one there may be stable. It may lie far lower, so any formation energy below may be far too high, and any charge beyond those that were calculated is a guess. As the Fermi level rises through the gap, the defect's charge goes from +1 to −1. (+1/−1) lies 1.78 eV above the valence-band top and 2.65 eV below the conduction-band bottom. It takes more than one electron at once (negative U), and there the charge 0 lies 0.45 eV higher. A missing state could only deepen the acceptor level.", "At a charge of −1, it has 4 O at 1.84 to 2.17 Å, where Mo had 4 O at 1.75 to 2.13 Å. At a charge of +1, it has 4 O at 1.79 to 2.07 Å, where Mo had 5 O at 1.75 to 2.21 Å (of which 1 O is now 2.29 Å away), and lies 0.3 Å off the site, and one O atom has moved 1.2 Å off its site.", "Formation energy, not settled: 1.67 eV with the Fermi level in mid-gap (0.33 eV at the valence-band top and −0.54 eV at the conduction-band bottom), under the conditions of growth that favour the defect most, with chemical potentials, counted from the elements at 0 K, of −8.20 eV for Ta and −5.10 eV for Mo, in equilibrium with O₂ gas at 1000 K and 1 bar, solid BaMoO₄ from the Materials Project, solid BaSe₂O₅ from the Materials Project and solid Ta₂O₃(SeO₃)₂ (structure by analogy). Where the energy is below zero, the defect would form until it had moved the Fermi level.", "At a charge of 0 the defect can capture an electron from the conduction-band bottom, which frees 3.10 eV. Its luminescence isn't settled, since its levels aren't, so these numbers are only for information. The atoms then move, by 3.6 amu^½ Å in mass-weighted distance, and give 1.02 eV to phonons, so the emission peaks at 2.07 eV. Of that relaxation, 0.35 eV is the correction for the cell's size, mostly for the ions' polarisation beyond it. The motion and its forces are only those within the cell. By the forces that set off that motion, the phonons' mean energy is 54 meV, and so the Huang–Rhys factor is 19. That makes the band 0.56 eV wide at half its height in the cold, and 0.63 eV at 300 K. The two states' parabolas cross 1.1 eV up, which is the classical barrier to capture without light. Any error in HSE06's gap passes into these energies. This capture is at the level (0/−1), 1.33 eV above the valence-band top and 3.10 eV below the conduction-band bottom. That isn't among the levels above, since the state at a charge of 0 misses being stable by 0.45 eV where it comes nearest. In that state, with one unpaired electron and 59% of the atoms' spin on one O, it has 5 O at 1.82 to 2.15 Å, where Mo had 5 O at 1.75 to 2.21 Å.", "At a charge of +3 at least one starting structure didn't settle, or rearranged the whole cell, and is left out. Where Ta has a partly filled d or f shell, its levels are less sure, since r²SCAN misplaces such a shell.", "These further numbers aren't settled. A state at a charge of +3 isn't counted, since the whole cell rearranged. If it is counted, then by r²SCAN's own states, at +3, +2, +1, 0 and −1, (+3/+1) lies 0.60 eV above the valence-band top."]}, "run_times": {"this_property": ["Our DFT code, r²SCAN single point (36 atoms, 24 k-points): 34 s on 4 vCPUs (AMD EPYC).", "Our DFT code, HSE06 single point with band energies (36 atoms, 12 k-points, bands at 2 k-points): 4.0 min on 16 vCPUs (AMD EPYC).", "Our DFT code, r²SCAN single point with band energies (36 atoms, 45 k-points, bands at 4 k-points): 14 s on 16 vCPUs (AMD EPYC).", "Our DFT code, r²SCAN DFPT Γ-point phonons, permittivity and Born charges with their ground state (36 atoms, 24 k-points, further k-points of its own for the field's response): 2.3 min on 16 vCPUs (AMD EPYC).", "pydefect, finite-size charge corrections, 18 runs: 2 to 4 s each on 4 vCPUs (AMD EPYC), summing to 45 s.", "Its runs, timed or not, include those on the perfect crystal, and any on an element, but not those behind its hull of competing phases."]}}